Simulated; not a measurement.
{"formula": "Ba3SiO5", "space_group": "I4/mcm", "property": "point defect", "of": {"defect": "O vacancy", "site": ["O", "4c", 0, 0, 0]}, "method": {"name": "HSE06 supercell at one k-point, with the atoms held where r²SCAN left them after a search in PBEsol, and corrected for its size", "program": "VASP 6.6.1, with our DFT code for the band gap and the permittivities, and pydefect 0.10.1 for the correction", "known_error": "Seven anion vacancies' levels were 0.5 eV from measured ones on average."}, "notes": ["The remaining notes are on the crystal's structure and ground state.", "The gap in r²SCAN is typically 20 to 30% too narrow, by our tests."], "caution": "Some of these results are doubtful; see the notes after them.", "structure": {"cell": {"a": 7.299, "c": 11.273}, "sites": [["Ba", "4a", 0, 0, 0.25], ["Ba", "8h", 0.1824, 0.6824, 0], ["Si", "4b", 0, 0.5, 0.25], ["O", "4c", 0, 0, 0], ["O", "16l", 0.1272, 0.6272, 0.3373]], "relaxed_in": "r²SCAN", "starting_structure": "a measured one from the Crystallography Open Database"}, "values": {"host_band_gap_eV": 5.01, "stable_charges": [2, 1, 0], "further_charges_may_be_stable": true, "transition_levels": [{"charges": "+2/+1", "above_valence_band_eV": 2.54, "below_conduction_band_eV": 2.48}, {"charges": "+1/0", "above_valence_band_eV": 3.91, "below_conduction_band_eV": 1.1}]}, "ground_state": {"method": "r²SCAN", "program": "our DFT code", "energy_above_hull_meV_per_atom": 0, "magnetic_order": "none"}, "notes_on_the_results": {"notes": ["Charges from +2 to 0 were calculated, in a supercell of 72 atoms whose images lie 10.3 Å apart. There, at one mean-value k-point, away from Γ, VASP relaxed seven defect structures with PBEsol, and then, with r²SCAN, the best at each charge that the defect held. A relaxation stops, often at its first step in the second functional, once it is predicted to gain under 4 meV more in the first or 8 meV in the second, and that gain is counted. One that runs out of steps may have up to 50 meV left. The size correction (after Kumagai and Oba) uses a static permittivity of 20 to 28 by axis. Of two sites it is on the one that is lowest at a charge of +2, by 2.59 eV in PBEsol. Its other charges were started only there, and on another site its levels may differ.", "VASP then ran HSE06 on three of the defect's structures and on the perfect cell, with the atoms held. Those are the states that were stable in r²SCAN or might become so, and the hybrid hasn't tested any other charge. The valence-band top is the perfect cell's highest level, moved by r²SCAN's step from its k-point to the true top, and the gap of 5.0 eV is HSE06's by our DFT code.", "As the Fermi level rises through the gap, the defect's charge goes from +2 to +1, then 0. (+2/+1) lies 2.54 eV above the valence-band top and 2.48 eV below the conduction-band bottom. (+1/0) lies 3.91 eV above the valence-band top and 1.10 eV below the conduction-band bottom. No negative state was found to be stable in the gap.", "Counting from the valence-band top, the study from r²SCAN's energies, in the same gap, has (+2/+1) at 2.52 eV; (+1/0) at 3.97 eV.", "At a charge of +2, its 6 nearest Ba (at first 2.67 to 2.82 Å away) move about 0.15 Å outwards. At a charge of +1, with one unpaired electron and 87% of the atoms' spin on six Ba, its 6 nearest Ba (at first 2.67 to 2.82 Å away) move about 0.1 Å outwards. At a charge of 0, its 6 nearest Ba (at first 2.67 to 2.82 Å away) move about 0.05 Å outwards.", "No run was made at a negative charge, since the search stops where PBEsol shows no level of the defect's own for more electrons, so such a state isn't ruled out.", "HSE06 often makes so wide a gap too narrow, by a few tenths of an eV or, in the widest, by over 2 eV, so levels may lie further from one edge or both than is given, and one just inside the true gap may be missed."]}, "run_times": {"this_property": ["Our DFT code, r²SCAN single point (18 atoms, 32 k-points): 8 s on 4 vCPUs (AMD EPYC).", "Our DFT code, HSE06 single point with band energies (18 atoms, 16 k-points, bands at 1 k-point): 31 s on 16 vCPUs (AMD EPYC).", "Our DFT code, r²SCAN single point with band energies (18 atoms, 75 k-points, bands at 4 k-points): 6 s on 4 vCPUs (AMD EPYC).", "Our DFT code, r²SCAN DFPT Γ-point phonons, permittivity and Born charges with their ground state (18 atoms, 32 k-points, 32-point k-mesh for the density and further k-points of its own for the field's response): 26 s on 16 vCPUs (AMD EPYC).", "pydefect, finite-size charge corrections, 9 runs: 2 to 3 s each on 4 vCPUs, summing to 20 s.", "Its runs, timed or not, include those on the perfect crystal, and the semilocal search for the defect's structures."]}}